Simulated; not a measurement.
{"formula": "Ag2PdO2", "space_group": "Immm", "property": "relaxed structure and ground state", "method": {"name": "MS2", "program": "VASP 6.6.1", "in_general": "The crystal is relaxed with density functional theory in VASP, a plane-wave PAW code, using MS2, a meta-GGA functional, with spin. DFT starts from a learned potential's guess (PET-MAD or PET-OMat) where that lies near the starting structure, and from the starting structure too where the guess goes far. A few collinear magnetic orders are tried wherever a moment survives, and the relaxation keeps the starting symmetry unless such an order lowers it. All this is at 0 K, for perfectly ordered crystals, without zero-point energy, spin–orbit coupling, a Hubbard U or long-range dispersion forces. VASP gives the energies, forces and stresses, and our own optimiser moves the atoms and the cell, with the stress corrected for the finite cutoff. In our tests, runs on one structure settled in states up to 0.17 eV per atom apart, and volumes were up to 8% too small."}, "structure": {"cell": {"a": 2.97, "b": 4.56, "c": 9.924}, "sites": [["Ag", "4i", 0, 0, 0.3609], ["Pd", "2a", 0, 0, 0], ["O", "4j", 0.5, 0, 0.1401]], "relaxed_in": "MS2", "starting_structure": "a measured one from the Crystallography Open Database", "before_relaxation": {"space_group": "Immm", "cell": {"a": 3.008, "b": 4.555, "c": 9.898}, "sites": [["Ag", "4i", 0, 0, 0.3576], ["Pd", "2a", 0, 0, 0], ["O", "4j", 0.5, 0, 0.1373]]}}, "values": {"volume_Å3_per_atom": 13.44, "density_g_per_cm3": 8.75, "formation_energy_eV_per_atom": -0.232, "band_gap_eV": 0.16, "least_direct_gap_eV": 1.1, "magnetic_order": "none"}, "measured": ["Measured at an unlisted temperature: a = 3.008 Å, b = 4.555 Å and c = 9.898 Å (Schreyer and Jansen, Solid State Sciences, 2001; COD 1509691). The relaxed volume is 0.9% smaller. In the measured cell, the relaxed fractional coordinates put every atom within 0.04 Å of its measured place."], "notes_on_the_results": {"notes": ["Relaxed Ag₂PdO₂: space group Immm, 5 atoms in the primitive cell, 13.44 Å³ per atom, 8.75 g/cm³", "Neighbours: Ag has 4 O (2 at 2.28 and 2 at 2.65 Å, the nearest two 180° apart), 3 Ag (1 at 2.76 and 2 at 2.97 Å) and 4 Pd at 3.05 Å. Pd has 4 O at 2.03 Å, 2 Pd at 2.97 Å and 8 Ag at 3.05 Å. O has 2 Pd at 2.03 Å (94° apart) and 4 Ag (2 at 2.28 and 2 at 2.65 Å).", "Formation energy: −0.232 eV per atom, from fcc Ag (space group Fm-3m), fcc Pd (space group Fm-3m, ferromagnetic in MS2, unlike the real metal) and O₂ molecules.", "Magnetism: no moments survive from a start with parallel spins.", "Band gap (MS2): 0.16 eV, indirect, from the zone-boundary point k = (0.5, 0.5, 0.5) to Γ. The least direct gap is 1.10 eV, at Γ. Here k is in the reciprocal axes of the conventional cell."]}, "run_times": {"this_calculation": ["VASP, MS2 single point, 2 runs (5 atoms): 97 s (64 k-points, spin-polarised, light settings) and 2.0 min (384 k-points) on 4 vCPUs (AMD EPYC).", "The learned potential PET-OMat, finite-difference Hessian to precondition DFT's relaxation, 2 runs (5 atoms): 8 to 9 s each on 4 vCPUs (AMD EPYC).", "VASP, MS2 relaxation, 2 runs (5 atoms, 320 k-points): 2.0 min (3 steps) and 3.7 min (5 steps) on 16 vCPUs (AMD EPYC).", "VASP, MS2 single point with band energies (5 atoms, 320 k-points, bands at 329 k-points): 13 min on 4 vCPUs (AMD EPYC).", "Together these used 2.6 vCPU-hours."]}}